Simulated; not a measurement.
{"formula": "In0.633Ru0.367Sb", "space_group": "F-43m", "property": "random alloy", "of": {"alloy": "In1-xRuxSb", "x": 0.367}, "method": {"name": "r²SCAN+rVV10 on a special quasirandom cell of 60 atoms, at 0 K and without the entropy of mixing", "program": "The DFT code, and icet 4.0 for the arrangement", "known_error": "We have no test on such alloys, and in our tests on eight alloys of two metals, the mixing energy missed the measured or fitted one by 17 meV per atom on average, and by 48 in Cu–Au."}, "notes": ["In and Ru differ by an odd number of valence electrons. The cell has no spin and no defect to compensate that, where a real alloy may trap or compensate its carriers.", "The distances are means over each shared site's 4 nearest atoms in the structure that is given, and leave out any bond that the cell has formed since.", "The formation energy is relative to fcc In, hcp Ru and rhombohedral Sb."], "caution": "Some of these results are doubtful; see the notes after them.", "values": {"mixing_energy_meV_per_atom": -28.1, "interaction_parameter_eV_per_shared_site": -0.242, "formation_energy_eV_per_atom": 0.032, "density_g_per_cm3": 7.12, "volume_Å3_per_atom": 26.99, "volume_above_vegards_law_percent": -11.3, "mean_lengths_of_the_given_structures_bonds_Å": {"In–Sb": 2.97, "Ru–Sb": 2.64}}, "structure": {"cell": {"a": 6.024}, "sites": [[{"In": 0.633, "Ru": 0.367}, "4a", 0, 0, 0], ["Sb", "4c", 0.25, 0.25, 0.25]], "relaxed_in": "r²SCAN+rVV10", "starting_structure": "one between the relaxed InSb and RuSb, both begun in the structure of InSb, which is a measured one from the Crystallography Open Database"}, "ground_state": {"method": "r²SCAN+rVV10", "program": "dft", "energy_above_hull_meV_per_atom": 279}, "notes_on_the_results": {"notes": ["The cell didn't keep the structure that is given, since its atoms moved up to 1.9 Å from their sites and it was strained by 8%, so its values are those of a distorted form.", "The cell has no gap in r²SCAN+rVV10, so HSE06 wasn't run.", "By a learned potential, RuSb would distort in this structure and gain 398 meV per atom. Its energy and volume leave that out, while the alloy's cell was free to distort, so the mixing energy may be too low, and the departure from Vegard's law may be the distortion's.", "Among measured and predicted phases the hull is of RuSb2 (Pnnm), InSb (F-43m) and RuIn3 (P4_2/mnm), and lies 307 meV per atom below the end members in this structure, from which the mixing energy is taken.", "The mixing energy takes the end members on their usual meshes, and would be −26.8 meV per atom with them on the cell's own k-points. In our tests on small cells of metals, the k-points left errors of up to 4 meV per atom in the mixing energy.", "Neither end member was found to have moments, and the cell was calculated without spin. Another cell, which was started with parallel spins on Ru, gave a mixing energy of −28.1 meV per atom, at x = 0.367.", "Two Ru atoms in the cell lie only 2.67 Å apart, against 3.16 for the nearest two of In, so its values may be those of bonded pairs.", "The structure is the supercell's average, in InSb's symmetry, and the atoms lie up to 1.87 Å from its sites. A learned potential took the relaxation's first steps, and DFT finished it."]}, "run_times": {"this_property": ["The learned potential PET-MAD, first guess at the structure, which DFT may not use, 2 runs (2 atoms): 12 to 18 s each on 4 vCPUs (AMD EPYC).", "r²SCAN+rVV10 single point, 5 runs (2 atoms): from 7 s (6×6×6 k-mesh, light settings) to 16 s (5×5×5 k-mesh, spin-polarised) on 4 vCPUs (Intel Xeon), summing to 47 s.", "r²SCAN+rVV10 relaxation (2 atoms, 11×11×11 k-mesh, 4 steps): 10 s on 4 vCPUs (Intel Xeon).", "r²SCAN+rVV10 single point with band energies, 3 runs (2 atoms, 7×7×7 k-mesh): from 5 s (bands at 2 k-points) to 13 s (bands at 72 k-points) on 4 vCPUs (Intel Xeon), summing to 25 s.", "r²SCAN+rVV10+SOC single point with band energies (2 atoms, 6×6×6 k-mesh, bands at 7 k-points): 14 s on 4 vCPUs (Intel Xeon).", "r²SCAN+rVV10+SOC single point with density of states (2 atoms, 2,000 k-points): 21 s on 4 vCPUs (Intel Xeon 6975P-C).", "r²SCAN+rVV10 single point, 10 runs: from 4 s (2 atoms, 5×5×5 k-mesh, spin-polarised) to 22 s (2 atoms, 1,920 k-points) on 4 vCPUs (AMD EPYC), summing to 1.7 min.", "r²SCAN+rVV10 single point, 2 runs (60 atoms, 64 k-points): 3.3 to 3.6 min each on 16 vCPUs (AMD EPYC).", "r²SCAN+rVV10 relaxation, 5 runs (2 atoms): from 6 s (12×12×12 k-mesh, 5 steps) to 12 s (16×16×16 k-mesh, 3 steps) on 4 vCPUs (AMD EPYC), summing to 46 s.", "r²SCAN+rVV10 relaxation, 3 runs (60 atoms, 36 k-points): from 3.8 min (5 steps) to 13 min (spin-polarised, 7 steps) on 16 vCPUs (AMD EPYC), summing to 29 min.", "r²SCAN+rVV10 single point with band energies (2 atoms, 1,024 k-points, bands at 145 k-points): 9 s on 4 vCPUs (AMD EPYC).", "The learned potential PET-OMat, relaxations of the shaken end members, with the choice of their supercell (60 atoms): 2.9 min on 4 vCPUs (AMD EPYC).", "icet and the learned potential PET-OMat, search for a special quasirandom structure, and its relaxation to start DFT from (60 atoms): 2.6 min on 4 vCPUs (AMD EPYC).", "r²SCAN+rVV10 relaxation, unconverged, 5 runs (60 atoms, 36 k-points, 6 steps): from 5.8 min to 22 min (spin-polarised) on 16 vCPUs, summing to 50 min.", "Together these used 24 vCPU-hours.", "Of these, the runs added for a random alloy's supercell (methods run: a learned potential, r²SCAN+rVV10) used 24 vCPU-hours.", "A calculation may also rest on runs that weren't added for it.", "Its runs, timed or not, include those on its pure end members."]}}